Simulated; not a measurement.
{"formula": "Pd4Pt7In", "space_group": "P-1", "property": "electric field gradients and quadrupole couplings", "method": {"name": "r²SCAN", "program": "our DFT code", "known_error": "These runs use our DFT code's usual PAW data, as the ground state did."}, "notes": ["The gradients are for atoms at rest. Vzz is the tensor's principal value of largest size. A coupling is the size of eQVzz/h, for the isotope's tabulated quadrupole moment Q (Stone, IAEA, INDC(NDS)-0833, 2021). A site's number counts its element's sites in the structure's order.", "Spin–orbit coupling is left out, which can move the gradients at and beside Pt and In. In our tests it moved some heavy elements' by next to nothing, and Bi's in Bi₂Se₃ by over half.", "The gradients are those of the magnetic state, whose order, uneven filling of the orbitals or slight distortion can give a site a gradient or an asymmetry that the structure's symmetry forbids. Where it makes a site's atoms differ, the largest is given. An NQR line leaves out the hyperfine field of that order, which would split it."], "caution": "Some of these results are doubtful; see the notes after them.", "structure": {"cell": {"a": 4.826, "b": 5.575, "c": 7.109, "alpha": 91.12, "beta": 103.17, "gamma": 89.97}, "sites": [["Pd", "2i", 0.2232, 0.0022, 0.6678], ["Pd", "2i", 0.2787, 0.7509, 0.3314], ["Pt", "1a", 0, 0, 0], ["Pt", "2i", 0.2262, 0.5029, 0.6634], ["Pt", "2i", 0.2756, 0.2488, 0.3323], ["Pt", "2i", 0.4983, 0.7529, 0.9966], ["In", "1c", 0, 0.5, 0]], "relaxed_in": "r²SCAN", "starting_structure": "a calculated one from the Alexandria database"}, "values": {"sites": {"Pd1": {"Vzz_1e21_V_per_m2": -1.5, "asymmetry": 0.48, "isotope": "105Pd", "quadrupole_coupling_size_MHz": 23.9, "highest_NQR_line_MHz": 6.9}, "Pd2": {"Vzz_1e21_V_per_m2": 1.54, "asymmetry": 0.76, "isotope": "105Pd", "quadrupole_coupling_size_MHz": 24.6, "highest_NQR_line_MHz": 6.77}, "Pt1": {"Vzz_1e21_V_per_m2": 7.61, "asymmetry": 0.41, "Vzz_axis": "towards a neighbouring In"}, "Pt2": {"Vzz_1e21_V_per_m2": -3.44, "asymmetry": 0.96, "Vzz_axis": "at 54° to its shortest bond (to Pd)"}, "Pt3": {"Vzz_1e21_V_per_m2": 1.06, "asymmetry": 0.58, "Vzz_axis": "at 24° to its shortest bond (to Pt)"}, "Pt4": {"Vzz_1e21_V_per_m2": 1.73, "asymmetry": 0.89, "Vzz_axis": "at 83° to its shortest bond (to Pt)"}, "In": {"Vzz_1e21_V_per_m2": 2.71, "asymmetry": 0.44, "isotope": "115In", "quadrupole_coupling_size_MHz": 50.5, "highest_NQR_line_MHz": 8.29}}}, "ground_state": {"method": "r²SCAN", "program": "our DFT code", "energy_above_hull_meV_per_atom": 60, "magnetic_order": "ferromagnetic", "kind_of_order_is_decided_in_this_method": false}, "notes_on_the_results": {"notes": ["At Pt3, a coarser mesh of k-points changes the gradient by 9%.", "At Pt4, a coarser mesh of k-points changes the gradient by 5%.", "By Löwdin's projections in our DFT code, Pt1's d orbitals hold 9.03 electrons, and dxy + dx²−y² − (dxz + dyz)/2 − dz² is +0.02, with z along the axis of Vzz; Pt2's d orbitals hold 8.97 electrons, and dxy + dx²−y² − (dxz + dyz)/2 − dz² is −0.01, with z along the axis of Vzz; Pt4's d orbitals hold 9.01 electrons, and dxy + dx²−y² − (dxz + dyz)/2 − dz² is −0.01, with z along the axis of Vzz. These counts move charge from anions to cations, so they compare only between sites with like neighbours, and to about 0.03 electron. A positive imbalance makes Vzz more positive, but uneven p orbitals, which aren't counted, often outweigh it.", "The gradient at Pd1, Pd2, Pt1, Pt2, Pt3 and Pt4 is what is left of large parts that cancel. In our repeats of gradients over 0.3 × 10²¹ V/m² that passed our other checks, our DFT code's and VASP's sizes differed by over a quarter at 3 of 36 sites of Pd.", "At Pd1, Pd2 and In, a coarser mesh of k-points may change the gradient by up to a quarter, or by 0.04 × 10²¹ V/m² where it is small.", "We haven't compared a gradient at Pt1, Pt2, Pt3 and Pt4 with measurement, so the known error doesn't cover it.", "Where the asymmetry is near 1, Vzz's sign and axis say little.", "The remaining notes are on the crystal's structure and ground state.", "The magnetic order is undecided, since the lowest states are too close to rank with confidence. DFT often gives a metal weak moments that the real one lacks, so this one's may not be real.", "The moments vanish in a run with spin–orbit coupling, so the magnetic order that is given may exist only without it."]}, "run_times": {"this_property": ["Our DFT code, r²SCAN single point with electric field gradients (12 atoms, 1,008 k-points, spin-polarised): 8.8 min on 16 vCPUs (Intel Xeon).", "Our DFT code, r²SCAN single point with electric field gradients on a coarser k-mesh as a check (12 atoms, 480 k-points, spin-polarised): 4.3 min on 16 vCPUs (Intel Xeon).", "Our DFT code, r²SCAN single point (12 atoms, 480 k-points, spin-polarised): 2.8 min on 16 vCPUs (Intel Xeon).", "Together these used 4.2 vCPU-hours."]}}